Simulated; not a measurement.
{"material": "amorphous Si₆₃Al₃₇ oxynitride with 54% N", "family": "silicate glasses and oxynitrides", "design": {"base": "Si", "second": "Al", "second_percent": 37, "third": null, "third_percent": 0, "fourth": null, "fourth_percent": 0, "nitrogen": 54}, "nominal_atomic_percent": {"Al": 15.23, "N": 31.77, "O": 27.06, "Si": 25.94}, "method": "One cell of this glass, which learned potentials quenched from the melt and DFT then relaxed. One cell's values scatter about the glass's. Springs kept the hot anions from pairing. So fast a quench leaves more disorder than a real glass has, and the composition may really crystallise or unmix. VASP then calculated the cells in r²SCAN+rVV10 at one k-point, without spin. A cell counts as relaxed if no force is over 0.15 eV/Å. A learned potential proposes how the ions follow a strain or a field, and directions in which it slides are pinned. That can leave one cell's modulus a fifth too high. The moduli are Voigt's averages, an upper bound. Neighbours are counted within 1.32 times the cation's usual distance to its three nearest anions, and their means are over the cations. The mean bond length averages each kind of bond's median. The formation energy is from the elements' crystals and molecules, whose runs had their own cutoff and k-meshes, with no correction. The electrons' responses are plain r²SCAN's. The spectrum is of independent electrons on a finer mesh, with the empty bands raised by HSE06's shift. Tauc's line is fitted where α is 30,000 to 200,000 per cm, and no gap is given where it ends well below the cells' lowest transitions. The index is at 633 nm, from ε∞ in a finite field, with that spectrum's dispersion.", "check_against_measurements": {"summary": "Against measurements on dense films and bulk glasses of oxides and oxynitrides, this method's mean error, and its root-mean-square error in a change, were: density 1% low and 5% (45 cases); Young's modulus 18% low and 21% (29 cases); index 1% high and 3% (34 cases); dielectric constant κ 3% low and 37% (76 cases); Tauc gap 13% low and 23% (31 cases, and 1 with no value). Over amorphous materials of all sorts, they were 1% high and 2% for 50 bond lengths, and 1% high and 13% for 53 coordination numbers. No formation energy or thermal conductivity was compared.", "properties": {"density": {"bar": "met", "least_change_taken_as_resolved": "12%"}, "Young's modulus": {"bar": "missed, with an error in a change of 21% (23% among films), against a bar of 11% and 64% for predicting no change", "least_change_taken_as_resolved": "26%"}, "refractive index": {"bar": "missed, with an error in a change of 4.1% among films, against a bar of 3.5% and 19% for predicting no change", "least_change_taken_as_resolved": "7%"}, "dielectric constant κ": {"bar": "missed, with an error in a change of 37% (45% among films), against a bar of 15% and 90% for predicting no change", "least_change_taken_as_resolved": "45%"}, "Tauc gap": {"bar": "missed, with an error in a change of 23%, against a bar of 9% and 39% for predicting no change", "least_change_taken_as_resolved": "26%"}, "mean bond length": {"bar": "missed, with an error in a change of 2.7% among films, against a bar of 2% and 22% for predicting no change", "least_change_taken_as_resolved": "4%"}, "mean coordination number": {"bar": "missed, with an error in a change of 13% (15% among films), against a bar of 10% and 69% for predicting no change", "least_change_taken_as_resolved": "17%"}}}, "atoms_in_the_cell": {"Al": 15, "N": 31, "O": 26, "Si": 25}, "density_g_per_cm3": 3.036, "youngs_modulus_gpa": 212.939, "mean_coordination": 4.125, "mean_bond_length_angstrom": 1.77, "formation_energy_ev_per_atom": -1.994, "static_dielectric_constant": 7.552, "refractive_index": 1.855, "tauc_gap_ev": 5.139, "bulk_modulus_gpa": 152.196, "shear_modulus_gpa": 84.045, "electronic_dielectric_constant": 3.365, "hse06_gap_between_levels_at_gamma_ev": 4.294, "failures": [], "structure_from_the_learned_potential": {"cubic_cell_side_angstrom": 10.233, "positions_angstrom": {"Al": [[9.209, 0.816, 2.605], [3.649, 5.653, 4.53], [1.623, 6.12, 8.243], [8.075, 4.659, 0.823], [7.731, 3.064, 8.733], [4.792, 2.644, 5.059], [9.658, 9.788, 10.156], [4.466, 9.701, 1.998], [1.836, 7.998, 1.196], [6.671, 0.539, 9.14], [2.069, 2.956, 3.66], [1.649, 9.911, 3.662], [0.859, 0.881, 7.809], [3.785, 4.318, 6.761], [1.413, 4.573, 5.526]], "N": [[8.206, 8.813, 7.043], [2.584, 0.2, 7.848], [1.676, 6.223, 1.881], [10.067, 6.781, 8.386], [7.74, 7.144, 9.883], [1.998, 4.889, 9.579], [5.253, 7.052, 8.674], [0.343, 9.412, 8.561], [4.257, 5.98, 6.152], [3.523, 2.84, 7.821], [9.875, 1.034, 0.915], [6.238, 2.3, 4.004], [6.836, 6.125, 7.056], [10.137, 9.512, 3.213], [5.421, 8.529, 6.128], [5.093, 9.941, 3.706], [9.492, 6.625, 3.246], [2.717, 9.09, 4.985], [7.668, 4.679, 4.603], [10.139, 8.165, 0.803], [2.375, 7.614, 7.401], [7.411, 10.189, 5.147], [5.4, 8.602, 0.797], [0.91, 2.311, 8.945], [5.299, 3.567, 1.546], [3.223, 3.759, 4.9], [9.918, 0.809, 6.373], [1.833, 6.368, 4.744], [7.086, 5.716, 2.082], [9.038, 2.108, 3.951], [2.84, 8.127, 9.916]], "O": [[5.013, 1.132, 1.327], [0.796, 3.489, 1.268], [4.662, 5.777, 3.207], [1.317, 1.428, 4.231], [7.754, 9.68, 10.038], [7.009, 4.705, 9.49], [4.581, 6.053, 0.693], [8.964, 3.358, 9.968], [7.864, 8.459, 2.095], [3.131, 2.152, 2.628], [0.89, 4.345, 3.682], [3.111, 2.552, 0.091], [4.373, 1.004, 5.938], [7.295, 0.774, 2.32], [9.709, 5.542, 0.554], [7.327, 7.376, 4.552], [0.276, 8.125, 5.98], [7.791, 3.222, 2.034], [2.656, 9.322, 2.187], [6.832, 2.041, 10.08], [5.585, 3.716, 6.261], [7.998, 3.706, 7.155], [5.126, 0.51, 8.464], [0.419, 3.242, 5.906], [7.738, 1.199, 7.881], [2.028, 4.884, 7.095]], "Si": [[0.05, 2.46, 0.16], [7.111, 8.541, 5.671], [1.148, 5.022, 0.771], [2.201, 8.911, 8.479], [3.923, 1.182, 7.639], [6.474, 2.21, 1.482], [1.886, 7.811, 5.783], [7.823, 6.12, 3.609], [5.411, 5.292, 1.886], [7.73, 3.161, 3.775], [5.231, 7.007, 6.946], [6.523, 0.621, 3.854], [9.443, 6.946, 9.938], [7.029, 4.607, 6.252], [4.014, 2.489, 1.357], [10.188, 1.921, 5.161], [2.353, 3.233, 9.035], [4.441, 7.471, 10.105], [4.347, 9.573, 5.21], [6.767, 6.206, 8.784], [9.787, 8.225, 7.448], [0.851, 5.98, 3.357], [8.345, 0.286, 6.596], [9.443, 8.19, 2.471], [7.075, 8.39, 0.669]]}}, "structure_relaxed_by_dft": {"cubic_cell_side_angstrom": 10.229, "positions_angstrom": {"Al": [[9.209, 0.82, 2.603], [3.65, 5.642, 4.533], [1.608, 6.108, 8.233], [8.071, 4.647, 0.823], [7.738, 3.063, 8.731], [4.788, 2.644, 5.067], [9.65, 9.784, 10.147], [4.459, 9.707, 1.992], [1.829, 8.006, 1.203], [6.675, 0.541, 9.128], [2.073, 2.953, 3.667], [1.647, 9.91, 3.666], [0.86, 0.884, 7.804], [3.79, 4.319, 6.766], [1.423, 4.566, 5.522]], "N": [[8.205, 8.809, 7.035], [2.582, 0.195, 7.846], [1.676, 6.233, 1.882], [10.055, 6.776, 8.386], [7.729, 7.141, 9.886], [2.005, 4.896, 9.578], [5.247, 7.05, 8.672], [0.342, 9.409, 8.556], [4.249, 5.979, 6.155], [3.52, 2.836, 7.817], [9.878, 1.03, 0.913], [6.227, 2.303, 4.005], [6.831, 6.124, 7.054], [10.13, 9.509, 3.217], [5.415, 8.525, 6.124], [5.085, 9.938, 3.703], [9.487, 6.619, 3.248], [2.713, 9.08, 4.984], [7.661, 4.68, 4.602], [10.13, 8.161, 0.801], [2.371, 7.605, 7.407], [7.403, 10.188, 5.147], [5.391, 8.602, 0.799], [0.904, 2.317, 8.933], [5.31, 3.567, 1.526], [3.222, 3.759, 4.914], [9.922, 0.799, 6.365], [1.836, 6.359, 4.746], [7.088, 5.715, 2.08], [9.033, 2.106, 3.95], [2.834, 8.13, 9.919]], "O": [[5.011, 1.136, 1.321], [0.797, 3.492, 1.265], [4.659, 5.756, 3.208], [1.316, 1.423, 4.226], [7.753, 9.679, 10.027], [7.006, 4.704, 9.485], [4.585, 6.056, 0.697], [8.961, 3.357, 9.97], [7.857, 8.464, 2.094], [3.14, 2.172, 2.626], [0.909, 4.341, 3.672], [3.1, 2.545, 0.084], [4.365, 1.004, 5.934], [7.289, 0.783, 2.317], [9.704, 5.538, 0.556], [7.313, 7.379, 4.543], [0.277, 8.101, 5.98], [7.788, 3.223, 2.036], [2.649, 9.331, 2.189], [6.836, 2.04, 10.067], [5.588, 3.715, 6.268], [8.007, 3.697, 7.15], [5.131, 0.504, 8.451], [0.422, 3.242, 5.897], [7.752, 1.198, 7.879], [2.027, 4.866, 7.098]], "Si": [[0.055, 2.458, 0.158], [7.105, 8.538, 5.672], [1.15, 5.026, 0.774], [2.199, 8.903, 8.481], [3.92, 1.177, 7.637], [6.479, 2.203, 1.475], [1.893, 7.8, 5.786], [7.817, 6.118, 3.607], [5.419, 5.286, 1.882], [7.722, 3.158, 3.778], [5.227, 7.002, 6.942], [6.513, 0.623, 3.856], [9.429, 6.94, 9.936], [7.036, 4.604, 6.255], [4.016, 2.498, 1.344], [10.182, 1.918, 5.16], [2.347, 3.24, 9.025], [4.435, 7.47, 10.102], [4.343, 9.562, 5.206], [6.76, 6.205, 8.782], [9.782, 8.218, 7.446], [0.852, 5.978, 3.359], [8.347, 0.283, 6.587], [9.431, 8.186, 2.475], [7.064, 8.392, 0.669]]}}, "run_times": ["melt and quench on the learned potential PET-MAD-S 1.6 (with VASP's single points, to correct its pressure), 6 runs (97 to 102 atoms): 5,010 to 7,003 s each on 4 vCPUs (AMD EPYC).", "r²SCAN+rVV10 relaxation in VASP, 6 runs (97 to 102 atoms): 246 to 461 s each on 16 vCPUs (AMD EPYC, Intel Xeon).", "r²SCAN response to a field in VASP, 4 runs (97 to 100 atoms): 373 to 1,018 s each on 16 vCPUs (AMD EPYC, Intel Xeon).", "r²SCAN+rVV10 force constants in VASP, 4 runs (97 to 100 atoms): 546 to 591 s each on 16 vCPUs (AMD EPYC).", "r²SCAN+rVV10 elastic constants in VASP, 6 runs (97 to 102 atoms): 537 to 961 s each on 16 vCPUs (AMD EPYC, Intel Xeon).", "HSE06 levels in VASP, 4 runs (97 to 100 atoms): 78 to 133 s each on 16 vCPUs (AMD EPYC, Intel Xeon).", "r²SCAN optical spectrum in VASP, 4 runs (97 to 100 atoms): 290 to 573 s each on 16 vCPUs (AMD EPYC, Intel Xeon)."]}